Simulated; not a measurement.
{"formula": "K3Li2ZnF8", "space_group": "C2/m", "property": "orbital make-up of the electronic states", "method": {"name": "r²SCAN, with Löwdin's projections of the states", "program": "our DFT code", "known_error": "In our tests on 61 crystals, our DFT code and VASP agreed within 0.05 eV on a centre and 1 point on a share nine times in ten, but another choice of orbitals often changes a share by 10 to 60% of itself, and typically moves a centre by 0.1 eV, or by 0.3 for an early metal's d and 0.7 for a metal's p."}, "notes": ["Our DFT code projects the states on free atoms' orbitals, made orthogonal by Löwdin's method, and our own script averages over energy, so counts and shares are approximate.", "A shell's centre is the mean energy of the middle 80% of its filled states, over all its element's atoms, and its marks are the means around their 10% and 90% points. Its count includes its share of the bonds, so a formally empty shell has one too.", "What a shell has below the lowest energy that is counted, as in the 2s bands of N, O and F, is left out, so its count can be short.", "In our tests against measurement (in arXiv:1505.05245 and arXiv:2007.11150), r²SCAN put the d states of Zn and Cd 1.6 to 3.2 eV too high.", "Energies are from the valence-band top, and states are counted down to −12 eV, or −17 for K 3p and Zn 3d. A shell may have gaps between its marks, so its centre is a mean and needn't be a level. Weight in a distant band can pull a mark far out, and the centre too.", "The shares of the highest filled and the lowest empty state are means over any states that are degenerate with them. Those within 0.3 eV can differ, since a flatter band nearby can outweigh that state.", "The rest of the states lies in shells that aren't named, such as most elements' outer s, or in no orbital, as between the atoms. Most metals' empty p shells aren't projected on, so their neighbours' counts and shares take in part of that weight.", "The remaining notes are on the crystal's structure and ground state.", "Where the moments lie on non-metals, the gap in r²SCAN can be far narrower than a hybrid functional's.", "r²SCAN can choose the wrong magnetic order, or give one to a crystal that really has none."], "caution": "The crystal's structure or ground state is in some doubt; see the notes after the results.", "structure": {"cell": {"a": 9.807, "b": 5.692, "c": 7.202, "beta": 94.1}, "sites": [["K", "2a", 0, 0, 0], ["K", "4i", 0.3313, 0, 0.3545], ["Li", "4i", 0.3441, 0, 0.762], ["Zn", "2c", 0, 0, 0.5], ["F", "4i", 0.1616, 0, 0.7007], ["F", "4i", 0.4011, 0, 0.0139], ["F", "8j", 0.0879, 0.2428, 0.3439]], "relaxed_in": "r²SCAN", "starting_structure": "a calculated one from the Alexandria database"}, "values": {"filled_shells": {"K 3p": {"electrons_per_atom": 6.0, "centre_eV": -10.46, "lower_mark_eV": -10.8, "upper_mark_eV": -10.3}, "Zn 3d": {"electrons_per_atom": 10.0, "centre_eV": -2.47, "lower_mark_eV": -3.8, "upper_mark_eV": -0.2}, "F 2p": {"electrons_per_atom": 5.7, "centre_eV": -2.06, "lower_mark_eV": -3.7, "upper_mark_eV": -0.9}}, "shares_within_0.3_eV_of_the_valence_band_top_percent": {"F 2p": 58, "Zn 3d": 40, "the rest": 2}, "shares_within_0.3_eV_of_the_conduction_band_bottom_percent": {"F 2p": 96, "Zn 3d": 1, "the rest": 3}, "shares_of_the_highest_filled_state_percent": {"F 2p": 59, "Zn 3d": 40, "the rest": 1}, "shares_of_the_lowest_empty_state_percent": {"F 2p": 96, "the rest": 4}}, "ground_state": {"method": "r²SCAN", "program": "our DFT code", "energy_above_hull_meV_per_atom": 43, "magnetic_order": "antiferromagnetic", "kind_of_order_is_decided_in_this_method": false}, "notes_on_the_results": {"notes": ["The highest energy at which K 3p holds most of the states is −10.22 eV, and the next band begins 4.75 eV above that.", "The remaining notes are on the crystal's structure and ground state.", "The crystal's relaxation began in space group P-3m1 with 14 atoms in the primitive cell, and didn't keep that symmetry.", "The magnetic order is undecided, since a start with parallel spins from this structure ends lower.", "Against the structure on which the magnetic orders were first compared, the lowest one's relaxation strains the crystal by up to 4.4% and shifts atoms by up to 0.67 Å.", "Relaxed from the crystal's structure, a start with parallel spins ends as low or lower, so the magnetic order is in doubt."]}, "run_times": {"this_property": ["Our DFT code, r²SCAN single point with density of states (56 atoms, 60 k-points, 240-point k-mesh for the density of states, spin-polarised): 9.6 min on 16 vCPUs (Intel Xeon)."]}}